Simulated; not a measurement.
{"formula": "NdVO4", "space_group": "I4_1/amd", "property": "relaxed structure and ground state", "method": {"name": "rVV10", "program": "VASP 6.6.1", "in_general": "The crystal is relaxed with density functional theory in VASP, a plane-wave PAW code, using rVV10, a nonlocal van der Waals functional, with spin. DFT starts from a learned potential's guess (PET-MAD or PET-OMat) where that lies near the starting structure, and from the starting structure too where the guess goes far. A few collinear magnetic orders are tried wherever a moment survives, and the relaxation keeps the starting symmetry unless such an order lowers it. All this is at 0 K, for perfectly ordered crystals, without zero-point energy, spin–orbit coupling or a Hubbard U. VASP gives the energies, forces and stresses, and our own optimiser moves the atoms and the cell, with the stress corrected for the finite cutoff.", "caveats": ["Holding 4f in the core can leave false steps in formation energy against La and Lu, which keep it in the valence. We haven't measured them in rVV10. A frozen 4f shell overstates the lanthanides' contraction. In our r²SCAN tests against measured cells, insulators' volumes were typically 2% too large with Pr or Nd and 1 to 2% too small with Dy to Tm, against 0.5% too large with Y, La or Lu.", "Our PAW files hold the 4f electrons of Nd in the core, as those of a trivalent ion, so its 4f moments and levels are left out unless a method treats that shell by name."]}, "notes": ["Nd is calculated as trivalent, with its 4f electrons held in the core, so their moment and levels are left out.", "Holding 4f in the core can leave false steps in formation energy against La and Lu, which keep it in the valence. We haven't measured them in rVV10. A frozen 4f shell overstates the lanthanides' contraction. In our r²SCAN tests against measured cells, insulators' volumes were typically 2% too large with Pr or Nd and 1 to 2% too small with Dy to Tm, against 0.5% too large with Y, La or Lu."], "values": {"volume_Å3_per_atom": 14.89, "density_g_per_cm3": 4.82, "formation_energy_eV_per_atom": -3.187, "band_gap_eV": 2.82, "least_direct_gap_eV": 2.82, "magnetic_order_without_4f_moments": "none"}, "structure": {"origin_choice": 2, "cell": {"a": 7.408, "c": 6.511}, "sites": [["Nd", "4a", 0, 0.75, 0.125], ["V", "4b", 0, 0.25, 0.375], ["O", "16h", 0, 0.0695, 0.2061]], "relaxed_in": "rVV10", "starting_structure": "a measured one from the Crystallography Open Database", "before_relaxation": {"space_group": "I4_1/amd", "origin_choice": 2, "cell": {"a": 7.33, "c": 6.43}, "sites": [["Nd", "4a", 0, 0.75, 0.125], ["V", "4b", 0, 0.25, 0.375], ["O", "16h", 0, 0.06, 0.225]]}}, "measured": ["Measured at an unlisted temperature: a = 7.330 Å and c = 6.430 Å (Milligan and Vernon, Journal of Physical Chemistry 56, 145, 1952; COD 1527827). The relaxed volume is 3.4% larger. In the measured cell, the relaxed fractional coordinates put every atom within 0.14 Å of its measured place."], "notes_on_the_results": {"notes": ["Relaxed NdVO₄: space group I4_1/amd, 12 atoms in the primitive cell, 14.89 Å³ per atom, 4.82 g/cm³", "Neighbours: Nd has 8 O (4 at 2.43 and 4 at 2.54 Å) [distorted NdO₈ triangular dodecahedron]. V has 4 O at 1.73 Å [VO₄ tetrahedron, angles 101 to 114°]. O has 1 V at 1.73 Å and 2 Nd at 2.43 and 2.54 Å. The shortest Nd–V distance is 3.26 Å.", "DFT ends in this structure both from the starting structure and from a learned potential's guess.", "Formation energy: −3.187 eV per atom, from double hcp Nd (space group P6_3/mmc), bcc V (space group Im-3m) and O₂ molecules.", "Magnetism: no moments survive from a start with parallel spins. Nd's 4f moment is left out, since its 4f electrons are held in the core.", "Band gap (rVV10): 2.82 eV, direct, at Γ."]}, "run_times": {"this_calculation": ["The learned potential PET-OMat, first guess at the structure, which DFT may not use (12 atoms): 9 s on 4 vCPUs (AMD EPYC).", "VASP, rVV10 single point, 3 runs (12 atoms): from 40 s (5×5×5 k-mesh) to 55 s (3×3×3 k-mesh, spin-polarised, light settings) on 16 vCPUs, summing to 2.3 min.", "The learned potential PET-OMat, finite-difference Hessian to precondition DFT's relaxation, 2 runs (12 atoms): 8 to 9 s each on 4 vCPUs (Intel Xeon).", "VASP, rVV10 relaxation, 2 runs (12 atoms, 3×3×3 k-mesh): 2.2 min (3 steps) and 3.8 min (5 steps) on 16 vCPUs (Intel Xeon).", "VASP, rVV10 single point with band energies (12 atoms, 45 k-points, bands at 79 k-points): 2.1 min on 16 vCPUs (Intel Xeon).", "Together these used 2.8 vCPU-hours."]}}